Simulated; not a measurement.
{"subject": "Segregation of Te to the coincidence interface of Cu(111) with β-Si3N4(0001)", "series": ["Guests at the coincidence interface of Cu(111) with β-Si3N4(0001), in which the guest changes", "Te at the interfaces of Cu (fcc), in which the other material or the faces that meet changes"], "method": "Plane-wave PAW r²SCAN, at a cutoff of 510 eV, with no spin–orbit coupling, zero-point energy or entropy. The periodic cell has 116 sites and one guest for every 0.50 nm² of the interface, 7.6 Å from its images. Its size is fixed, and its second interface, whose atoms are held, is 14.0 Å away across the Cu. The learned potential PET-MAD proposed forms at the interface from 20 starts. r²SCAN relaxed 5 of those forms, mostly the likeliest to be lowest. The perfect crystal, in a cell of 108 sites, was searched likewise. The starts had the guest both on sites and in holes, and an atom that it replaces goes to the perfect crystal. A guest beside a vacancy wasn't tried, and a large one may lie lower there. Nor was it tried on the sites of the Si3N4 or inside that, where it may lie lower. Relaxations ran to 0.015 eV/Å, looser than the program's default, on 6 k-points with a Gaussian smearing of 0.25 eV. Each energy is a single point on 42 k-points, at a smearing of 0.15 eV, with a search for lower electronic states, extrapolated to no smearing. In those the program solves a few k-points and interpolates to the rest, which isn't its default, and the search's trials take a coarser mesh. The other cells' meshes are about as dense. The other methods are such single points on r²SCAN's lowest structures, scaled to their own volume of Cu: PBEsol (480 eV, lengths × 0.9964) and RPBE (480 eV, lengths × 1.0269). Neighbours are an element's atoms up to 1.25 times as far as its nearest. A segregation energy is a form's energy less that of the guest's lowest form in the perfect crystal, so a negative one means that the interface binds it. Whether the guest would dissolve or precipitate isn't tested.", "known_errors": "In our tests on 6 cases at interfaces, twice the area moved the lowest segregation energy by 0.04 eV on average (8% of the mean size, and at most 0.11 eV), and the change in the work of separation by 0.07 eV on average (8% of the mean size, and at most 0.18 eV). Harder searches on other potentials found a form over 0.05 eV lower, in the bulk or at the interface, in none of 20 random cases, and on the faces in 4 of 20. None of those tests had a compound wire or SiO2. ", "lab_check": "Too few measurements could be compared to pass or fail our segregation energies at interfaces. Against the only one, a loosely measured enthalpy at Al's interface with Al₂O₃, r²SCAN bound the guest too weakly, by 57% of the measured size.", "clean_interface": {"method": "r²SCAN", "surface_cells_of_wire_and_partner": [9, 1], "angle_between_their_shortest_lattice_vectors_deg": 0.0, "wire_strain_percent": 0, "partner_principal_strains_percent": [-0.3, -0.3], "wire_thickness_A": 14.0, "partner_thickness_A": 11.8, "wire_atoms_in_a_full_layer": 9, "wire_atoms_added_at_the_interface": -3, "wires_outer_layers": [{"atoms": 6, "spacing_from_the_partners_first_layer_A": 1.36}], "pairs_across_the_interface": {"Cu-N": {"shortest_A": 2.0, "within_2.44_A": {"pairs_per_nm2": 12.0, "mean_A": 2.01}}, "Cu-Si": {"shortest_A": 2.43, "within_2.92_A": {"pairs_per_nm2": 12.0, "mean_A": 2.51}}}, "work_of_separation_J_m2": 2.74, "parted_face": "The faces keep the interface's own arrangement or number of atoms, so they aren't both perfect.", "work_of_adhesion_against_a_perfect_face_J_m2": 2.17, "work_of_parting_one_layer_within_the_wire_J_m2": 2.68, "found_by": "learned potentials' searches over translations and the number of the wire's atoms, with the lowest forms relaxed in r²SCAN. The orientation and termination were chosen, and the interface was kept sharp."}, "in_the_perfect_crystal": [{"form": "in place of Cu", "r²SCAN": {"site_without_the_guest": {"neighbours": "12 Cu at a mean 2.53 Å", "Voronoi_volume_A3": 11.4}, "guest_to_neighbours_A": {"Cu": [2.64, 2.64, 2.64, 2.64, 2.64, 2.64, 2.64, 2.64, 2.64, 2.64, 2.64, 2.64]}, "guest_Voronoi_volume_A3": 13.0, "largest_move_of_the_host_A": 0.11, "guest_Bader_charge_e": -0.15}}], "at_the_interface": [{"form": "in place of Cu, 2.8 Å from the plane (the roomiest site)", "such_places_per_nm2": 6.02, "r²SCAN": {"site_without_the_guest": {"neighbours": "10 Cu at a mean 2.51 Å", "Voronoi_volume_A3": 13.0}, "guest_to_neighbours_A": {"Cu": [2.55, 2.55, 2.58, 2.6, 2.65, 2.66, 2.68, 2.71, 2.71, 2.72], "N": [3.38, 3.74]}, "guest_Voronoi_volume_A3": 15.0, "largest_move_of_the_host_A": 0.22, "guest_Bader_charge_e": -0.15, "segregation_energy_eV": -0.95}}, {"form": "in place of Cu, 2.7 Å from the plane", "such_places_per_nm2": 6.02, "r²SCAN": {"site_without_the_guest": {"neighbours": "11 Cu at a mean 2.53 Å", "Voronoi_volume_A3": 12.3}, "guest_to_neighbours_A": {"Cu": [2.51, 2.56, 2.57, 2.59, 2.63, 2.64, 2.67, 2.67, 2.73, 2.74, 2.74]}, "guest_Voronoi_volume_A3": 13.9, "largest_move_of_the_host_A": 0.19, "guest_Bader_charge_e": -0.13, "segregation_energy_eV": -0.29}}, {"form": "in place of Cu, 0.7 Å from the plane", "such_places_per_nm2": 6.02, "r²SCAN": {"site_without_the_guest": {"neighbours": "1 N at a mean 2.01 Å, 7 Cu at a mean 2.57 Å and 3 Si at a mean 2.94 Å", "Voronoi_volume_A3": 12.8}, "guest_to_neighbours_A": {"Cu": [2.47, 2.54, 2.55, 2.62, 2.71, 2.75, 2.88], "N": [2.55, 3.18], "Si": [2.77, 3.37]}, "guest_Voronoi_volume_A3": 15.3, "largest_move_of_the_host_A": 0.3, "guest_Bader_charge_e": -0.02, "segregation_energy_eV": -0.14}}, {"form": "in place of Cu, 2.7 Å from the plane (the tightest site)", "such_places_per_nm2": 6.02, "r²SCAN": {"site_without_the_guest": {"neighbours": "12 Cu at a mean 2.53 Å", "Voronoi_volume_A3": 11.4}, "guest_to_neighbours_A": {"Cu": [2.56, 2.59, 2.6, 2.61, 2.61, 2.61, 2.63, 2.64, 2.65, 2.67, 2.68, 2.7]}, "guest_Voronoi_volume_A3": 12.8, "largest_move_of_the_host_A": 0.18, "guest_Bader_charge_e": -0.18, "segregation_energy_eV": -0.07}}, {"form": "in place of Cu, 0.7 Å from the plane", "such_places_per_nm2": 6.02, "r²SCAN": {"site_without_the_guest": {"neighbours": "1 N at a mean 2.00 Å, 7 Cu at a mean 2.52 Å and 2 Si at a mean 2.69 Å", "Voronoi_volume_A3": 12.2}, "guest_off_that_site_A": 0.41, "guest_to_neighbours_A": {"Cu": [2.44, 2.52, 2.6, 2.63, 2.65, 2.66, 2.71], "Si": [2.55], "N": [2.6, 3.11]}, "guest_Voronoi_volume_A3": 14.6, "largest_move_of_the_host_A": 0.39, "guest_Bader_charge_e": -0.25, "segregation_energy_eV": 0.1}}], "lowest_form": {"segregation_energy_eV": {"r²SCAN": -0.95, "PBEsol": -0.88, "RPBE": -0.86}, "agreement": "The methods agree on the sign. In r²SCAN, PBEsol and RPBE the interface binds the guest. They span 0.09 eV, or 9% of the largest."}, "cohesion": {"method": "The cell is parted between its two materials by 13 Å of vacuum, with a dipole correction, and relaxed. The change in the work of separation is the guest's energy on the faces less that in its lowest form at the interface (Rice and Wang's measure), so a positive one strengthens it and a negative one embrittles it. This is ideal brittle parting, with no plasticity, and it matters only as far as the guest gathers there. r²SCAN relaxed 6 of the potential's forms on the faces. Some places that would also draw an added Cu atom out of the perfect crystal aren't counted for an added guest. The two materials stay joined at the cell's second interface.", "lab_check": "This sort missed its lab check, of the sign of a guest's effect on adhesion. With the guest in the lowest form that counted on either face, r²SCAN (in some cases r²SCAN+rVV10) had the right sign in 12 of 13 cases where it lowers a measured adhesion, and in 6 of 11 where it raises one (3 of 11 before we found values on oxides' faces unsound, and stopped counting them). With the guest kept on the wire's face those were 9 of 13 and 9 of 11. Most of the measurements are loose, and a bare face can be far more reactive than a real one.", "doubts": ["Some of these results are doubtful; see the notes after them."], "with_the_guest_on_the_face_of_the_wire": {"form": "in place of Cu, 0.6 Å beyond the outermost plane of the face of Cu", "r²SCAN": {"site_without_the_guest": {"neighbours": "7 Cu at a mean 2.49 Å"}, "guest_off_that_site_A": 0.62, "guest_to_neighbours_A": {"Cu": [2.63, 2.64, 2.64, 2.65, 2.9, 2.91, 3.05]}, "largest_move_of_the_host_A": 0.08, "guest_Bader_charge_e": -0.37, "change_in_work_function_eV": 0.08, "segregation_energy_eV": -3.19}, "change_in_work_of_separation_eV_per_guest": {"r²SCAN": -2.24, "PBEsol": -2.01, "RPBE": -1.67}}, "with_the_guest_on_the_face_of_the_other_material": {"form": "added, 1.1 Å beyond the outermost plane of the face of Si3N4", "r²SCAN": {"guest_to_neighbours_A": {"N": [2.08], "Si": [2.69, 2.74]}, "largest_move_of_the_host_A": 0.71, "guest_Bader_charge_e": 0.25, "change_in_work_function_eV": -1.21}}, "notes_on_the_results": {"doubts": ["Relaxed again without the guest, the host of the form on the Si3N4 ends in another form, 0.19 eV below the clean parted cell in r²SCAN. The guest's energies there count from that host. If it takes that form only once the guest has gone, they're too high by as much.", "The clean Cu parts more easily within itself, so this isn't where the joint would break, and its own atoms may also gain by staying on the other face.", "So its faces are metastable, and the value of a guest that disturbs them is unsure by up to about 0.7 eV.", "The bare Si3N4 is rough and soft. "]}}, "structure": {"about": "The lowest form at the interface, relaxed in r²SCAN, in Å, from the guest outwards. The interface is normal to z.", "cell": [[7.585, 0.0, 0.0], [-3.792, 6.569, 0.0], [0.0, 0.0, 25.863]], "atoms": "Te 0.00 0.00 0.00; Cu -2.54 -0.03 -0.23; Cu -1.24 2.21 -0.26; Cu 1.38 2.18 -0.14; Cu -1.22 -2.29 -0.12; Cu 1.47 -0.89 2.02; Cu 1.38 -2.27 -0.13; Cu 2.67 -0.08 -0.14; Cu 0.08 -1.52 -2.24; Cu -1.22 0.70 -2.32; Cu 1.36 0.69 -2.25; N -1.08 0.58 3.15; Cu 0.09 -2.95 1.93; Si -0.82 -1.15 3.29; Cu 0.09 2.88 -2.26; Cu -2.46 -1.53 -2.24; Cu 2.86 1.35 1.91; Si 0.27 1.71 3.28; N 1.62 0.62 3.32; Cu 2.62 -1.52 -2.27; Cu -3.72 2.15 -0.16; Cu -3.73 0.68 -2.26; Cu -2.47 2.89 -2.27; Si -2.71 1.21 3.29; Cu 3.86 -2.26 -0.14; N -2.45 -1.73 3.33; Cu -1.18 -0.80 -4.31; Cu 0.09 1.39 -4.32; Cu 2.69 -3.14 1.91; Cu 4.06 -0.80 1.91; Cu 1.35 -0.80 -4.31; N -2.44 2.92 3.33; N -0.08 -1.63 4.80; Cu -2.44 1.40 -4.33; Cu 0.08 -2.97 -4.30; Cu 2.61 1.40 -4.31; Si 2.47 0.13 4.74; N 0.30 2.59 4.78; Si 1.31 -2.65 4.74; N 2.68 -1.59 4.66; Cu 3.89 -0.79 -4.32; Cu 2.62 -2.99 -4.32; N -3.52 0.80 4.78; Cu -4.98 2.87 -2.24; N -1.10 0.60 6.18; Cu 5.15 -3.16 1.93; Si -0.91 -1.12 6.22; Cu 0.09 -0.08 -6.40; Si 0.28 1.63 6.22; N 1.68 0.61 6.21; Si 4.28 -2.26 4.74; Cu -1.15 2.08 -6.39; Cu 1.36 2.11 -6.35; Cu -2.40 -0.07 -6.40; Cu -1.15 -2.27 -6.35; Cu 2.63 -0.07 -6.36; Cu 1.37 -2.28 -6.36; Si -2.69 1.28 6.22; N -2.49 -1.81 6.21; Cu 5.14 -2.98 -4.30; N -2.50 3.00 6.22; Cu -3.68 2.10 -6.34; Cu 3.91 -2.27 -6.36; N -0.11 -1.61 7.68; Si 2.48 0.13 7.66; N 0.30 2.57 7.67; Si 1.30 -2.62 7.66; N 2.68 -1.59 7.65; N -3.52 0.83 7.67; Cu 1.35 0.66 -8.40; Cu 0.12 -1.55 -8.42; Cu -1.14 0.63 -8.69; Cu -2.36 -1.55 -8.40; Cu 0.12 2.81 -8.41; Cu 2.66 -1.56 -8.38; Si 4.27 -2.27 7.66; Cu -2.41 2.77 -8.40; Cu -3.65 0.62 -8.42; N -1.11 0.60 9.12; Si -0.91 -1.11 9.13; Si 0.27 1.63 9.12; N 1.67 0.62 9.11; Si -2.70 1.29 9.13; N -2.49 -1.82 9.11; N -2.52 3.01 9.12; Cu -4.93 2.81 -8.36; Cu 1.41 -0.73 -10.38; N -0.11 -1.59 10.58; Cu 2.62 1.36 -10.37; Cu 0.15 -3.10 -10.37; Cu -1.05 -0.92 -10.74; Cu 0.17 1.43 -10.74; Si 2.48 0.13 10.56; N 0.29 2.58 10.57; Si 1.29 -2.61 10.56; N 2.67 -1.58 10.58; Cu -2.48 1.32 -10.74; Cu 2.57 -3.10 -10.38; Cu 4.04 -0.91 -10.38; N -3.53 0.84 10.58; Si 4.26 -2.27 10.56; Cu 5.25 -3.01 -10.37; N 1.65 0.63 12.00; Si -0.91 -1.10 12.05; N -1.12 0.61 12.08; Si 0.26 1.65 12.05; N -2.49 -1.80 12.00; Si -2.71 1.28 12.05; N -0.10 -1.59 -12.38; N -2.52 3.00 12.00; N 0.28 2.59 -12.38; Si 2.48 0.17 -12.42; Si 1.25 -2.63 -12.42; N 2.67 -1.58 -12.42; N -3.54 0.83 -12.38; Si 4.29 -2.29 -12.42"}, "run_times": ["relaxations with the learned potential PET-MAD, which propose the guest's sites, 3 runs (108 to 116 atoms): 110 to 239 s each on 16 vCPUs (AMD EPYC).", "r²SCAN relaxation, 21 runs (108 to 117 atoms): 95 to 679 s each on 8 vCPUs (AMD EPYC, AMD EPYC 9755, Intel Xeon, Intel Xeon 6975P-C).", "r²SCAN single point, with a search for lower electronic states, in the DFT code, 3 runs (108 to 116 atoms): 29 to 62 s each on one H200.", "r²SCAN single point, with a search for lower electronic states, in the DFT code, 11 runs (108 to 117 atoms): 30 to 52 s each on one H100.", "PBEsol stresses of the perfect crystal, for its lattice, in the DFT code (1 atoms): 4 s on 16 vCPUs (AMD EPYC).", "PBEsol single point, with a search for lower electronic states, in the DFT code, 7 runs (108 to 117 atoms): 22 to 40 s each on one H100.", "PBEsol single point, with a search for lower electronic states, in the DFT code, 2 runs (108 to 116 atoms): 22 to 25 s each on one H200.", "RPBE stresses of the perfect crystal, for its lattice, in the DFT code (1 atoms): 5 s on 16 vCPUs (AMD EPYC).", "RPBE single point, with a search for lower electronic states, in the DFT code, 7 runs (108 to 117 atoms): 21 to 31 s each on one H100.", "RPBE single point, with a search for lower electronic states, in the DFT code, 2 runs (116 atoms): 24 to 31 s each on one H200."]}